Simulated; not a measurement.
{"formula": "EuCoO3", "space_group": "Pnma", "property": "band gap", "method": {"name": "HSE06, without phonons or spin–orbit coupling", "program": "dft", "known_error": "We have no test on trivalent europium, whose empty 4f level may set the gap, and in our tests on three chalcogenides of divalent europium, whose gaps start from 4f levels, HSE06 was 1 to 1.5 eV narrower than the measured gap."}, "notes": ["The least direct gap is taken within one spin.", "If this gap lies between the filled and the empty d levels of Co, HSE06 may overstate it, since in pyrite it sets such levels over 1 eV farther apart than GW does (Zhang and Jiang, 2021, Front. Chem. 9, 747972).", "HSE06 with spin–orbit coupling isn't set up here for magnets.", "Spin–orbit coupling, which is left out, splits a partly filled f shell, and may change this gap markedly.", "Coordinates of k are in the reciprocal axes of the conventional cell.", "The remaining notes are on the crystal's structure and ground state.", "r²SCAN puts Eu's filled 4f levels too high, which narrows the gap of a compound of divalent Eu or closes it, and its volume can be 5% too small. It also binds trivalent Eu too weakly, by about 0.6 eV for each Eu atom beyond its usual error, in our test against measurement.", "r²SCAN+U can choose the wrong magnetic order, or give one to a crystal that really has none."], "caution": "The crystal's structure or ground state is in some doubt; see the notes after the results.", "values": {"band_gap_eV": 2.79, "gap_type": "indirect", "valence_top_at": "zone-boundary point k = (0.5, 0, 0.5)", "conduction_bottom_at": "Γ", "least_direct_gap_eV": 2.85, "least_direct_gap_at": "Γ", "band_gap_with_spin_orbit_eV": null, "sizes_of_the_largest_moments_within_atomic_spheres_μB": {"Eu": 5.9}}, "structure": {"cell": {"a": 5.31, "b": 7.557, "c": 5.286}, "sites": [["Eu", "4c", 0.0386, 0.25, 0.4958], ["Co", "4a", 0, 0, 0], ["O", "4c", -0.012, 0.25, 0.93], ["O", "8d", 0.2012, 0.5354, 0.7007]], "relaxed_in": "r²SCAN+U (U = 2.3 eV on Co)", "starting_structure": "a calculated one from the Open Quantum Materials Database"}, "ground_state": {"method": "r²SCAN+U", "program": "dft", "energy_above_hull_meV_per_atom": 5, "band_gap_eV": 0.34, "magnetic_order": "ferromagnetic"}, "notes_on_the_results": {"notes": ["Both edges belong to the majority spin.", "The remaining notes are on the crystal's structure and ground state.", "Its Eu has a moment of about 6 μB, which marks it as trivalent, or nearly so. The real trivalent ion has no moment in its ground state, since its orbital moment, which is left out here, cancels its spin. r²SCAN+U also puts its one empty majority-spin 4f level at or just above the Fermi level, which closes any real gap or makes it far too narrow."]}, "run_times": {"this_property": ["HSE06 single point with band energies (20 atoms, 32 k-points, bands at 2 k-points, spin-polarised): 2.6 min on 16 vCPUs (Intel Xeon)."]}}